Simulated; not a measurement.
{"title": "On MgF₂(110), one Mg atom takes 1 Cl in exchange for the surface's halide", "sort": "ligand exchange", "process": "A model of a step in thermal atomic layer etching. Materials and reagents are varied systematically, so this pair needn't be a known or workable etch.", "surface": "MgF₂(110). The reacting atom is one of the top Mg atoms, chosen for its low coordination. It starts with 5 F as neighbours, of which no F is terminal.", "notation": "Each energy is that of its equation's right side less the left, so it's negative where energy is released. What isn't in square brackets is a gas.", "series": [{"series": "On fluorides and fluorinated surfaces, a metal atom takes 1 Cl in exchange for the surface's halide", "what_changes": "the surface", "here": "MgF₂(110)"}, {"series": "On the (110) face of a rutile difluoride, a metal atom takes 1 Cl in exchange for the surface's halide", "what_changes": "the compound", "here": "MgF₂"}, {"series": "On MgF₂(110), one Mg atom takes 1 of an anionic ligand in exchange for the surface's halide", "what_changes": "the ligand", "here": "Cl"}, {"series": "On MgF₂(110), one Mg atom takes one Cl after another", "what_changes": "their number", "here": 1}], "method": {"slab": "The slab was cut from the crystal, at r²SCAN+rVV10's lattice, as a stoichiometric and nonpolar one whose ending the learned potential PET-MAD chose. Both its sides were relaxed in r²SCAN+rVV10 before its lowest atoms were held. For this record DFT relaxed all but the 40 held atoms of the slab's 144 (Mg₄₈F₉₆), in a periodic cell of 13.02 by 13.78 Å at 62° (1.58 nm²) that is 30 Å high.", "dft": "Plane-wave PAW DFT in our DFT code, with a cutoff of 570 eV (around which the plane waves fade out), the Γ point alone, Gaussian smearing of 0.02 eV and a dipole correction. Each gas is one molecule in a box, at the same cutoff. Structures were converged on r²SCAN+rVV10's own forces, to 0.03 eV/Å unless a doubt says otherwise, by our optimiser, in which a learned potential only chooses the next point. Each energy is then a single point with a search for lower electronic states, magnetic ones included. The values in HSE06-D3(BJ), rev-vdW-DF2, RPBE and ωB97M-V are such single points on r²SCAN+rVV10's structures, and not those methods' own minima or saddles. RPBE has no dispersion term, so can put a state that dispersion binds, as it does a large adsorbed molecule, far too high.", "search": "Each changed surface was searched with the potential PET-MAD-S 1.6, learned from r²SCAN without spin, with D3(BJ) added, in 144 to 528 relaxations from random starts, short hot dynamics, ligands placed anew and hops of anions. Only forms in which every ligand is whole and bonded to the reacting atom, and no other metal atom has moved by over 1.6 Å, were counted. Those counts include a deeper search, from new starts and with more moves of anions, for the surface without its Mg atom and 2 F. The vacancy was also searched without the limit on moves. Molecules' shapes and spins were searched with the learned potential OrbMol-v2. DFT relaxed the lowest one or few of each, and its own lowest is given. A lower form may exist.", "crystal": "The bulk crystal is MgF₂ in the space group P4_2/mnm, relaxed in r²SCAN+rVV10, with a 5×5×7 mesh of k-points."}, "known_errors": ["This sort missed our check against the temperatures at which chlorosilanes and TiCl₄ begin to etch fluoride powders, which tests only an order. Over 17 cases, the energy of an atom's whole removal from one flat face in r²SCAN+rVV10 put 28 of 38 like pairs (74%) in the measured order, where the mark was 75% and chance gives 50%. Those cases rest on seven slabs, and no other ligand or sort of surface was tested.", "A search with twice the effort and another seed led DFT to a form of one of the changed surfaces over 0.1 eV lower in 11 of 46 repeated cases (by up to 1.33 eV). Those repeats were made without any deeper search. On halides, slabs with 1.5 to 2.1 times the atoms changed 12 cases' energies by 0.076 eV on average (2.1% of their mean size), and by at most 0.22. VASP, on the same structures and where it found the same total moments, changed 26 cases' energies by 0.035 eV on average (1.3% of their mean size), and by at most 0.18. A finer k-mesh changed 24 cases' energies by 0.007 eV on average (0.2% of their mean size), and by at most 0.08.", "With two or more ligands on the atom, one search alone can miss a far lower form. ", "Molecules and crystals passed our check of the changes between like cases, against measured or tabulated enthalpies, which include the vibrations that these energies lack. r²SCAN+rVV10's mean errors, with their shares of the enthalpies' mean size, were 0.17 eV (5%) for 19 sublimations of halides, 0.10 eV (9%) for 13 gaseous dimers and adducts, 0.31 eV (33%) for 9 gas reactions that each exchange two to four F for Cl (half of it from InF₃ alone) and 0.33 eV (35%) for 4 reactions that form gaseous acetylacetonates. In the first two groups its values mostly lie above the enthalpies. On r²SCAN+rVV10's structures the four shares were 4, 8, 50 and 52% in HSE06-D3(BJ); 11, 10, 39 and 46% in rev-vdW-DF2; 43, 42, 41 and 53% in RPBE; 4, 5, 35 and 24% in ωB97M-V.", "Energies are electronic ones, extrapolated to no smearing, with no zero-point, thermal or entropy terms and no spin–orbit coupling. They hold for this slab and coverage, and the slab's size wasn't varied for this case.", "These are differences between minima. No barrier was calculated, nor any decomposition of the ligands, and each gas is the one written molecule, though some would condense or form larger ones."], "values": [{"quantity": "energy to take up the last ligand from its acid", "definition": "[the starting surface] + HCl → [the surface with 1 Cl on its Mg atom and 1 F fewer] + HF", "eV": {"r²SCAN+rVV10": 0.85, "HSE06-D3(BJ)": 0.72, "rev-vdW-DF2": 0.91, "RPBE": 1.11, "ωB97M-V": 0.82}, "agreement": "The 4 methods with dispersion agree on the sign, and span 0.19 eV, or 22% of r²SCAN+rVV10's value. RPBE, without dispersion, has the same sign as r²SCAN+rVV10."}, {"quantity": "energy for the atom to leave with its ligands", "definition": "[the surface with 1 Cl on its Mg atom and 1 F fewer] → [the surface without its Mg atom and 2 F] + MgFCl", "eV": {"r²SCAN+rVV10": 5.14, "HSE06-D3(BJ)": 4.97, "rev-vdW-DF2": 4.38, "RPBE": 3.08, "ωB97M-V": 4.92}, "agreement": "The 4 methods with dispersion agree on the sign, and span 0.76 eV, or 15% of r²SCAN+rVV10's value. RPBE, without dispersion, has the same sign as r²SCAN+rVV10."}, {"quantity": "energy for the atom to leave as its plain halide", "definition": "[the starting surface] → [the surface without its Mg atom and 2 F] + MgF₂", "eV": {"r²SCAN+rVV10": 6.21, "HSE06-D3(BJ)": 5.95, "rev-vdW-DF2": 5.42, "RPBE": 4.37, "ωB97M-V": 5.95}, "agreement": "The 4 methods with dispersion agree on the sign, and span 0.79 eV, or 13% of r²SCAN+rVV10's value. RPBE, without dispersion, has the same sign as r²SCAN+rVV10."}, {"quantity": "energy of the whole removal from this site", "definition": "[the starting surface] + HCl → [the surface without its Mg atom and 2 F] + MgFCl + HF", "eV": {"r²SCAN+rVV10": 6.0, "HSE06-D3(BJ)": 5.69, "rev-vdW-DF2": 5.28, "RPBE": 4.19, "ωB97M-V": 5.74}, "agreement": "The 4 methods with dispersion agree on the sign, and span 0.72 eV, or 12% of r²SCAN+rVV10's value. RPBE, without dispersion, has the same sign as r²SCAN+rVV10."}, {"quantity": "energy of the vacancy's healing", "definition": "[the surface without its Mg atom and 2 F] → [the surface without its Mg atom and 2 F, with its other metal atoms free to change sites]", "eV": {"HSE06-D3(BJ)": -0.99, "rev-vdW-DF2": -1.0, "RPBE": -0.99, "ωB97M-V": -1.03}}, {"quantity": "energy of the whole removal from the bulk crystal", "definition": "[one Mg atom's share of the bulk crystal] + HCl → MgFCl + HF", "eV": {"r²SCAN+rVV10": 4.16, "HSE06-D3(BJ)": 3.97, "rev-vdW-DF2": 3.68, "RPBE": 2.86, "ωB97M-V": 3.96}, "agreement": "The 4 methods with dispersion agree on the sign, and span 0.48 eV, or 12% of r²SCAN+rVV10's value. RPBE, without dispersion, has the same sign as r²SCAN+rVV10."}, {"quantity": "energy to take up the last ligand from another reagent", "definition": "[the starting surface] + SiCl₄ → [the surface with 1 Cl on its Mg atom and 1 F fewer] + SiFCl₃", "eV": {"r²SCAN+rVV10": 0.31, "HSE06-D3(BJ)": 0.28, "rev-vdW-DF2": 0.43, "RPBE": 0.65, "ωB97M-V": 0.3}, "agreement": "The 4 methods with dispersion agree on the sign, and span 0.15 eV, or 48% of r²SCAN+rVV10's value. RPBE, without dispersion, has the same sign as r²SCAN+rVV10."}, {"quantity": "energy of the whole removal from this site by that reagent", "definition": "[the starting surface] + SiCl₄ → [the surface without its Mg atom and 2 F] + MgFCl + SiFCl₃", "eV": {"r²SCAN+rVV10": 5.45, "HSE06-D3(BJ)": 5.25, "rev-vdW-DF2": 4.8, "RPBE": 3.73, "ωB97M-V": 5.22}, "agreement": "The 4 methods with dispersion agree on the sign, and span 0.65 eV, or 12% of r²SCAN+rVV10's value. RPBE, without dispersion, has the same sign as r²SCAN+rVV10."}], "notes": ["In the search for the surface with 1 Cl on its Mg atom and 1 F fewer, the learned potential met a form 0.52 eV below its own lowest, in which a ligand was no longer bonded to the reacting atom, and which DFT didn't calculate. That form was passed over, so the state may be metastable.", "The energies of leaving and removal are to the vacancy at the atom's own site. Adding the energy of healing gives them once its neighbours have moved."], "states": {"about": "All of these are r²SCAN+rVV10's, unless a key names another method. An atom's number is its place in the cell, and a bonded neighbour is any atom within about 1.3 times the sum of the covalent radii. A slab's gap and edges are those of the whole thin slab at its k-points, surface states and underside included, so they aren't the material's own. Where a molecule has no bound empty level, its LUMO is a state of its box. The dipole is the whole cell's, and is positive where its positive end is on top. Numbers differ from state to state. Positions are those of the reacting atom, its ligands and their bonded neighbours, or of the atoms around a vacancy, with the vacuum along +z.", "each": [{"state": "the starting surface", "formula": "Mg₄₈F₉₆", "bonded_neighbours_Å": {"Mg47": "F111 1.91, F96 1.96, F128 1.96, F121 1.96, F118 1.96"}, "bonds_that_tie_it_to_the_surface_Å": {"Mg47": [1.91, 1.96, 1.96, 1.96, 1.96]}, "bader_charges_e": {"Mg47": 1.8}, "gap_eV": {"r²SCAN+rVV10": 6.8, "HSE06-D3(BJ)": 8.13}, "band_edges_from_the_vacuum_eV": {"r²SCAN+rVV10": {"highest_filled": -9.19, "lowest_empty": -2.39}, "HSE06-D3(BJ)": {"highest_filled": -10.33, "lowest_empty": -2.2}}, "dipole_e_Å": 0.01, "positions_Å": "Mg47 3.25 3.04 13.72; F96 2.03 4.55 13.90; F111 3.25 3.04 11.81; F118 4.48 1.52 13.90; F121 4.49 4.55 13.90; F128 2.03 1.52 13.91"}, {"state": "the surface with 1 Cl on its Mg atom and 1 F fewer", "formula": "Mg₄₈ClF₉₅", "other_starts_relaxed_by_dft_lie_higher_by_eV": [0.0, 0.33], "bonded_neighbours_Å": {"Mg47": "F121 1.91, F111 1.93, F118 1.97, F96 2.00, Cl144 2.38"}, "bonds_that_tie_it_to_the_surface_Å": {"Mg47": [1.91, 1.93, 1.97, 2.0]}, "ligands'_bonds_to_metal_atoms_Å": ["Cl: Cl144–Mg20 2.56, Cl144–Mg46 2.38, Cl144–Mg47 2.38"], "rise_from_its_starting_place_Å": 0.03, "bader_charges_e": {"Mg47": 1.78, "Cl144": -0.84}, "gap_eV": {"r²SCAN+rVV10": 6.48, "HSE06-D3(BJ)": 7.56}, "band_edges_from_the_vacuum_eV": {"r²SCAN+rVV10": {"highest_filled": -8.93, "lowest_empty": -2.45}, "HSE06-D3(BJ)": {"highest_filled": -9.82, "lowest_empty": -2.26}}, "dipole_e_Å": -0.06, "positions_Å": "Mg20 -0.09 1.52 13.99; Mg46 3.46 -0.06 13.75; Mg47 3.45 3.10 13.75; F96 2.09 4.55 13.95; F111 3.20 3.05 11.84; F118 4.60 1.52 13.51; F121 4.57 4.65 13.81; Cl144 2.24 1.52 15.05"}, {"state": "HCl", "formula": "HCl", "bonded_neighbours_Å": {"H1": "Cl2 1.28"}, "bader_charges_e": {"H1": 0.29, "Cl2": -0.29}}, {"state": "HF", "formula": "HF", "bonded_neighbours_Å": {"H1": "F2 0.92"}, "bader_charges_e": {"H1": 0.72, "F2": -0.72}}, {"state": "the surface without its Mg atom and 2 F", "formula": "Mg₄₇F₉₄", "other_starts_relaxed_by_dft_lie_higher_by_eV": [0.09, 0.3], "bonded_neighbours_Å": {"F109": "Mg31 1.88, Mg29 1.89", "F94": "Mg47 1.87, Mg22 1.88", "F116": "Mg46 1.85, Mg34 1.88", "F125": "Mg20 1.86, Mg46 1.88", "Mg47": "F94 1.87, F131 1.89, F112 1.94, F97 2.03, F121 2.07", "Mg36": "F130 1.87, F131 1.88, F117 1.92, F119 2.04, F118 2.06", "Mg22": "F94 1.88, F127 1.89, F96 1.94, F126 1.98, F95 2.09", "Mg20": "F125 1.86, F133 1.90, F124 1.94, F126 1.99, F93 2.02"}, "gap_eV": {"r²SCAN+rVV10": 6.23, "HSE06-D3(BJ)": 7.53}, "dipole_e_Å": 0.28, "positions_Å": "Mg20 -0.02 1.34 13.72; Mg22 0.05 4.73 13.71; Mg36 6.48 4.38 13.76; Mg47 3.29 5.99 13.79; F94 1.91 4.73 13.98; F109 3.29 3.06 11.81; F116 4.62 1.34 13.96; F125 1.82 1.34 13.99"}, {"state": "MgFCl", "formula": "MgClF", "bonded_neighbours_Å": {"Mg1": "F2 1.74, Cl3 2.17"}, "bader_charges_e": {"Mg1": 1.74, "F2": -0.89, "Cl3": -0.85}, "homo_lumo_gap_eV": {"r²SCAN+rVV10": 5.99, "HSE06-D3(BJ)": 6.49}, "positions_Å": "Mg1 8.05 7.99 7.79; F2 8.44 7.93 6.10; Cl3 7.57 8.06 9.91"}, {"state": "MgF₂", "formula": "MgF₂", "bonded_neighbours_Å": {"Mg1": "F3 1.74, F2 1.74"}, "bader_charges_e": {"Mg1": 1.78, "F3": -0.89}}, {"state": "the surface without its Mg atom and 2 F, with its other metal atoms free to change sites", "formula": "Mg₄₇F₉₄", "bonded_neighbours_Å": {"Mg22": "F95 1.91, F110 1.92, F120 1.97, F117 1.98, F127 1.99", "F110": "Mg22 1.92, Mg29 1.98, Mg31 1.99", "F117": "Mg46 1.95, Mg22 1.98, Mg34 2.05", "F95": "Mg22 1.91, Mg47 1.91", "F127": "Mg46 1.99, Mg22 1.99, Mg20 2.01", "F120": "Mg22 1.97, Mg47 1.97, Mg36 1.98", "Mg20": "F94 1.87, F133 1.90, F126 1.96, F93 2.01, F127 2.01", "Mg24": "F97 1.87, F128 1.90, F100 1.96, F99 2.01, F98 2.01"}, "gap_eV": {"r²SCAN+rVV10": 6.66, "HSE06-D3(BJ)": 7.96}, "dipole_e_Å": 0.46}, {"state": "SiCl₄", "formula": "SiCl₄", "bonded_neighbours_Å": {"Si1": "Cl3 2.02, Cl2 2.02, Cl5 2.02, Cl4 2.02"}, "bader_charges_e": {"Si1": 3.03, "Cl5": -0.76}}, {"state": "SiFCl₃", "formula": "SiCl₃F", "bonded_neighbours_Å": {"Si1": "F2 1.57, Cl3 2.01, Cl4 2.01, Cl5 2.01"}, "bader_charges_e": {"Si1": 3.14, "F2": -0.86, "Cl5": -0.76}}]}, "run_times": ["r²SCAN+rVV10 relaxation in our DFT code, with the learned potential PET-MAD choosing the steps, 8 runs (141 to 144 atoms): 34 to 49 s each on 16 vCPUs (AMD EPYC).", "r²SCAN+rVV10 single point in our DFT code, with a search for lower electronic states, 8 runs (141 to 144 atoms): 56 to 73 s each on 16 vCPUs (AMD EPYC).", "search for low forms with the learned potential PET-MAD and D3(BJ), 5 runs (141 to 144 atoms): 1,220 to 3,923 s each on 16 vCPUs (AMD EPYC, Intel Xeon).", "search for low forms with the learned potential PET-MAD and D3(BJ) (144 atoms): 3,133 s on 32 vCPUs (AMD EPYC).", "rev-vdW-DF2 single point in our DFT code, with a search for lower electronic states, 4 runs (141 to 144 atoms): 37 to 191 s each on 16 vCPUs (AMD EPYC, Intel Xeon).", "RPBE single point in our DFT code, with a search for lower electronic states, 4 runs (141 to 144 atoms): 31 to 46 s each on 16 vCPUs (AMD EPYC, Intel Xeon).", "HSE06-D3(BJ) single point in our DFT code, with a search for lower electronic states (144 atoms): 17 s on one H100.", "ωB97M-V single point in our DFT code, with a search for lower electronic states, 3 runs (141 to 144 atoms): 32 to 34 s each on one H200.", "HSE06-D3(BJ) single point in our DFT code, with a search for lower electronic states (144 atoms): 271 s on 16 vCPUs (AMD EPYC).", "ωB97M-V single point in our DFT code, with a search for lower electronic states (144 atoms): 1,179 s on 16 vCPUs (AMD EPYC).", "search for a molecule's low forms with the learned potential OrbMol-v2, 6 runs (2 to 5 atoms): 9 to 19 s each on 8 vCPUs (AMD EPYC, Intel Xeon).", "r²SCAN+rVV10 relaxation of a molecule in our DFT code, with the learned potential OrbMol-v2 choosing the steps, 6 runs (2 to 5 atoms): 12 to 19 s each on 16 vCPUs (AMD EPYC, Intel Xeon).", "r²SCAN+rVV10 single point of a molecule in our DFT code, with a search for lower electronic states, 6 runs (2 to 5 atoms): 31 to 37 s each on 8 vCPUs (AMD EPYC).", "rev-vdW-DF2 single point of a molecule in our DFT code, with a search for lower electronic states, 6 runs (2 to 5 atoms): 17 to 31 s each on 8 vCPUs (AMD EPYC).", "RPBE single point of a molecule in our DFT code, with a search for lower electronic states, 6 runs (2 to 5 atoms): 9 to 19 s each on 8 vCPUs (AMD EPYC).", "HSE06-D3(BJ) single point of a molecule in our DFT code, with a search for lower electronic states, 6 runs (2 to 5 atoms): 17 to 66 s each on 8 vCPUs (AMD EPYC, Intel Xeon).", "ωB97M-V single point of a molecule in our DFT code, with a search for lower electronic states, 6 runs (2 to 5 atoms): 60 to 99 s each on 8 vCPUs (AMD EPYC).", "HSE06-D3(BJ) single point in our DFT code, with a search for lower electronic states, 2 runs (141 atoms): 14 to 17 s each on one H200.", "r²SCAN+rVV10 single point of the bulk crystal in our DFT code, with a search for lower electronic states (6 atoms): 4 s on 16 vCPUs (AMD EPYC).", "rev-vdW-DF2 single point of the bulk crystal in our DFT code, with a search for lower electronic states (6 atoms): 4 s on 16 vCPUs (AMD EPYC).", "RPBE single point of the bulk crystal in our DFT code, with a search for lower electronic states (6 atoms): 3 s on 16 vCPUs (AMD EPYC).", "HSE06-D3(BJ) single point of the bulk crystal in our DFT code, with a search for lower electronic states (6 atoms): 53 s on 16 vCPUs (AMD EPYC).", "ωB97M-V single point of the bulk crystal in our DFT code, with a search for lower electronic states (6 atoms): 18 s on one H200."]}